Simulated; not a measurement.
{"property": "binding of a point defect to a dislocation", "host": "AlAs", "host_structure": "zinc-blende", "dislocation": "90° Shockley partial", "burgers_vector": "1/6⟨112⟩, 2.32 Å long", "line": "⟨110⟩", "glide_plane": "{111}", "core": "Al core", "form": "glide set, with the double-period reconstruction", "defect": "Sn in place of Al", "series": ["Substitutes for Al, and its vacancy, at the 90° Shockley partial (Al core; double period) in AlAs, by defect", "Sn in place of Al at the dislocations of AlAs, by dislocation"], "definition": "The defect's energy in the perfect crystal less that at its best place found at the core, each over the same cell without it, so that a positive value means attraction. The defect is defined by the atoms added and removed, and may take any shape. The main value has the Fermi level at the middle of each method's own gap, and on each side the charge that HSE06 makes stable there, among those found. The cores' own bands keep their filling.", "cell": "A periodic cell of 576 atoms, 16.1 Å long along the line, has two straight dislocations of opposite sign, joined by a ribbon of intrinsic stacking fault. Each lies 20 Å from the nearest other, and the cell was strained to cancel its mean stress, except along the line. The two cores are chemically unlike, and can carry opposite charges, which shifts each one's electrostatic potential. One dislocation takes the defect.", "method": "Plane-wave PAW DFT in our DFT code, at 0 K, with no vibrations or spin–orbit coupling. Every run has a cutoff of 330 eV (the middle of its fade, and below the program's default for many elements), with our DFT code's larger frozen core for As, and Gaussian smearing of 0.01 eV. r²SCAN relaxed the structures, at its own lattice. The values in HSE06 and a dielectric-dependent r²SCAN hybrid (12.1% exact exchange, which is 1/ε∞ in r²SCAN) are single points on those. Each supercell's energy follows our DFT code's search for lower electronic states, magnetic ones included. The reference is a perfect supercell of 576 atoms with the same length along the line. Forces are under 0.02 eV/Å, at the k-point (¼, ¼, ¼). Charged cells have Kumagai and Oba's correction, with r²SCAN's static permittivity (a mean of 10.3), and the two cells are aligned by the potential at the atoms farthest from the cores. A charge counts only where our own test finds its carriers bound to the defect, and not spread through the cell or along a core. A carrier that only a hybrid's own relaxation would trap is missed.", "search": "At the core the learned potential PET-MAD made 64 relaxations, from unlike sites and from random leaps. At each charge of the main search another learned potential relaxed 44 starts. DFT relaxed 22 structures: the lowest of those and some sites picked for their strain or bonding, and at other charges its own lowest and some with a bond opened. The perfect crystal was searched likewise, with 7 in DFT.", "known_errors": "This kind of calculation missed its small check against measurements. In Si, r²SCAN binds neutral O 44% and neutral B 90% more strongly than measured, and neutral Au 53% more weakly, though measurements average over sites. A weaker check of sites, mostly against images of nitride alloys, passed with 9 of 10: in eight cases in GaN, AlN and diamond (four from one experiment) r²SCAN puts the solute on the observed side of the core, as its size alone would, and in GaN it picks the dislocation that gathers more Al, but not the one that gathers more Mg. Binding energies in other hosts, and the charge levels, are unchecked. In 15 repeats, a cell with 1.8 times the atoms changed r²SCAN's binding by 0.025 eV (3%) on average, and by up to 0.08 eV (20%) for a charged dopant in GaAs. In 5, a longer line changed it by 0.016 eV (1%) on average. In 29 random cases, two searches from different seeds, one twice as wide and neither with exchanges of atoms, gave main values within 0.05 eV in 25. For a vacancy and an interstitial in SiC they differed by 0.6 and 0.7 eV (19 and 66%). In 6 cases the energy at some charge differed by over 0.1 eV, so the other charges and the levels are less sure. On 67 bindings in 14 semiconductors, r²SCAN in VASP differed by 0.024 eV (2%) on average, and at most by 0.18 eV (43%), for Cu in InP. That leaves out five in which VASP ended in another spin state, and those in which it gave no value. In 58 tests of r²SCAN, PBEsol and RPBE on small cells, these settings gave forces within 0.5% of those at 600 eV with the default cores.", "doubts": ["A charged defect's binding here includes the electrostatic potential of a charged line, which depends on the distance to the other core, and in a real crystal on its screening."], "charge": {"at_the_core": 1, "in_the_perfect_crystal": 1}, "binding_energy_eV": {"r²SCAN": 1.29, "HSE06": 1.24, "dielectric-dependent r²SCAN hybrid": 1.31}, "agreement": "All find attraction. They span 0.07 eV, or 5% of their mean size.", "by_charge": {"+3": {"r²SCAN at the core": "3 As + 1 Al at 2.61–2.75 Å, 0.0 μB, but not stable while the clean core is neutral, so the core itself may hold these carriers", "r²SCAN in the perfect crystal": "not calculated"}, "+2": {"r²SCAN at the core": "3 As + 1 Al at 2.62–2.74 Å, 1.0 μB, but not stable while the clean core is neutral, so the core itself may hold these carriers", "r²SCAN in the perfect crystal": "not calculated"}, "+1": {"r²SCAN at the core": "3 As + 1 Al at 2.62–2.74 Å, 0.0 μB", "r²SCAN in the perfect crystal": "4 As at 2.60 Å, 0.0 μB", "binding_eV": {"r²SCAN": 1.29, "HSE06": 1.24}}, "0": {"r²SCAN at the core": "changes the other dislocation's bonds, probably by passing carriers to it", "r²SCAN in the perfect crystal": "4 As at 2.67–2.68 Å, 1.0 μB"}, "−1": {"r²SCAN at the core": "changes the other dislocation's bonds, probably by passing carriers to it", "r²SCAN in the perfect crystal": "3 As + 3 Al at 2.62–3.12 Å, 0.0 μB, and metastable, as freeing carriers to a band gains 0.22 eV"}}, "charge_levels": {"about": "Transitions between the charges that count, in eV above the perfect crystal's valence edge, so with no shallow, hydrogen-like ones. HSE06 has only the charges that r²SCAN makes stable, or nearly so, in or near its gap, at the core or in the crystal. The core's are given only within the window in which the clean core stays neutral, as judged by the clean array's bands and by opening a bond to trap two carriers. Here it's narrowed by a deeper trap, which separate runs found by relaxing a guest's charged form without the guest.", "r²SCAN": {"crystal's_gap": 1.81, "in_the_perfect_crystal": "none found", "window": [0.81, 1.29], "at_the_core": "none found", "binding_eV_with_the_Fermi_level_at_the_window's_ends": [1.29, 1.29]}, "HSE06": {"crystal's_gap": 2.09, "in_the_perfect_crystal": "none found", "window": [0.97, 1.68], "at_the_core": "none found", "binding_eV_with_the_Fermi_level_at_the_window's_ends": [1.24, 1.24]}}, "by_place": {"about": "r²SCAN's binding at each unlike place that it relaxed, with the charge +1 there and in the perfect crystal.", "columns": ["x from the core's middle (Å)", "y", "the clean site's volume (% over the crystal's)", "nearest atoms", "binding (eV)"], "rows": [[-3.0, 0.6, 5.0, "3 As + 1 Al at 2.62–2.74 Å", 1.29], [2.7, 0.6, 6.2, "3 As + 1 Al at 2.61–2.74 Å", 1.27], [0.6, 0.6, 2.3, "3 As + 1 Al at 2.60–2.70 Å", 1.25], [-0.8, 0.6, 1.8, "3 As + 1 Al at 2.59–2.70 Å", 1.21], [-0.3, -2.8, 6.4, "4 As at 2.62–2.68 Å", 0.35], [-1.3, 3.8, -5.0, "4 As at 2.58–2.60 Å", 0.35], [9.2, -9.4, 0.0, "4 As at 2.60–2.61 Å", 0.02, "between the dislocations"]]}, "structures_in_r²SCAN": {"about": "Of the main states. Atoms are given in Å from the guest, with z along the line, and at the core y normal to {111}. The crystal's nearest neighbours are 2.46 Å apart. A Löwdin charge depends on its basis, and suits only a comparison of the two places.", "clean_core": {"period_ang": 8.03, "in_8.03_ang_of_line": {"rings_of_3_4_5_or_7_atoms": {"5": 4, "7": 8}, "atoms_without_their_four_usual_neighbours": {"Al bonded to 1 Al and 3 As": 4}}, "shortest_and_longest_bonds_ang": {"Al–As": [2.4, 2.6], "Al–Al": [2.57, 2.58]}, "least_and_greatest_bond_angle_deg": [92, 136]}, "at_the_core": {"ang_from_the_core's_middle": 3.0, "side": "the extra half-plane's (compressed)", "clean_site's_Voronoi_volume_percent_over_the_crystal's": 5.0, "clean_site's_neighbours": {"Al": 1, "As": 3}, "electron's_potential_energy_at_the_clean_site_over_the_far_atoms'_eV": 1.01, "nearest_atoms": "3 As + 1 Al at 2.62–2.74 Å", "ang_off_its_site": 0.13, "host_atoms_that_moved_over_0.3_bonds": 0, "Lowdin_charge_e": 0.35, "moment_added_to_the_cell_muB": 0.0, "charge_correction_eV": 0.07, "atoms": ["Sn 0.00 0.00 0.00", "As -0.60 2.54 -0.24", "As -1.46 -1.02 1.93", "As -1.22 -0.96 -2.15", "Al 2.43 0.03 1.26", "Al 1.73 3.26 -0.31", "As 3.65 -0.98 -0.56", "Al -0.24 -0.15 3.87", "Al -0.85 -3.43 1.80", "Al -1.70 3.20 1.83", "As 2.81 2.40 1.70", "As 0.54 -4.07 -0.20", "Al -0.82 -3.42 -2.19", "As 2.04 -0.99 3.47", "Al -3.72 -0.14 1.82", "Al -3.59 -0.14 -2.19", "Al -0.23 -0.16 -4.24", "Al -1.69 3.19 -2.31", "As 2.80 2.36 -2.32"]}, "in_the_perfect_crystal": {"nearest_atoms": "4 As at 2.60 Å", "ang_off_its_site": 0.0, "host_atoms_that_moved_over_0.3_bonds": 0, "Lowdin_charge_e": 0.52, "moment_added_to_the_cell_muB": 0.0, "charge_correction_eV": 0.07, "atoms": ["Sn 0.00 0.00 0.00", "As 1.23 -0.87 -2.12", "As 1.23 -0.87 2.12", "As -2.45 -0.87 0.00", "As 0.00 2.60 0.00", "Al -0.02 0.02 -4.07", "Al -0.02 0.02 4.07", "Al -1.19 3.31 -2.05", "Al 3.54 0.02 -2.02", "Al -3.52 0.02 -2.05", "Al -3.52 0.02 2.05", "Al 3.54 0.02 2.02", "Al -1.19 3.31 2.05", "Al 1.17 -3.34 2.02", "Al 1.17 -3.34 -2.02", "Al -2.33 -3.34 0.00", "Al 2.38 3.31 0.00"]}}, "run_times": ["r²SCAN relaxation of the host alone in the dipole's cell, with a search for lower electronic states, in our DFT code (576 atoms): 30 s on one H100.", "a search of a defect's sites and shapes, with the learned potential PET-MAD, 2 runs (576 atoms): 145 to 227 s each on 16 vCPUs (AMD EPYC, Intel Xeon).", "r²SCAN relaxation of the defect in the dipole's cell, with a search for lower electronic states, in our DFT code, 22 runs (576 atoms): 29 to 76 s each on one H100.", "relaxations with a learned potential, and not DFT, 8 runs (576 atoms): 4 to 15 s each on one shared H100.", "r²SCAN relaxation of the host after the guest has left, in the dipole's cell, with a search for lower electronic states, in our DFT code (576 atoms): 45 s on one H100.", "HSE06 single point of the defect in the dipole's cell, with a search for lower electronic states, in our DFT code, 3 runs (576 atoms): 48 to 52 s each on one H100.", "HSE06 single point of the host alone in the dipole's cell, with a search for lower electronic states, in our DFT code (576 atoms): 49 s on one H100.", "r²SCAN relaxation of carriers that the clean core traps, in the dipole's cell, with a search for lower electronic states, in our DFT code, 2 runs (576 atoms): 29 to 52 s each on one H100.", "HSE06 single point of carriers that the clean core traps, in the dipole's cell, with a search for lower electronic states, in our DFT code (576 atoms): 49 s on one H100.", "dielectric-dependent r²SCAN hybrid single point of the defect in the dipole's cell, with a search for lower electronic states, in our DFT code (576 atoms): 70 s on one H100.", "dielectric-dependent r²SCAN hybrid single point of the host alone in the dipole's cell, with a search for lower electronic states, in our DFT code (576 atoms): 77 s on one H100.", "r²SCAN relaxation of the host alone in the perfect supercell, with a search for lower electronic states, in our DFT code (576 atoms): 24 s on one H100.", "r²SCAN relaxation of the defect in the perfect supercell, with a search for lower electronic states, in our DFT code, 7 runs (576 atoms): 28 to 77 s each on one H100.", "HSE06 single point of the defect in the perfect supercell, with a search for lower electronic states, in our DFT code, 3 runs (576 atoms): 49 to 55 s each on one H100.", "HSE06 single point of the host alone in the perfect supercell, with a search for lower electronic states, in our DFT code (576 atoms): 50 s on one H100.", "dielectric-dependent r²SCAN hybrid single point of the defect in the perfect supercell, with a search for lower electronic states, in our DFT code (576 atoms): 70 s on one H100.", "dielectric-dependent r²SCAN hybrid single point of the host alone in the perfect supercell, with a search for lower electronic states, in our DFT code (576 atoms): 72 s on one H100."]}